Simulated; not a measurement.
{"formula": "CaF2", "space_group": "Pnma", "property": "point defect", "of": {"defect": "Li on Ca's site"}, "method": {"name": "r²SCAN supercell at one k-point, searched from several starting structures in PBEsol, corrected for its size, and set against HSE06's band edges", "program": "VASP 6.6.1, with our DFT code for the band edges and the permittivity, and pydefect 0.10.1 for the correction", "known_error": "Twenty-four acceptors' levels were 0.26 eV from measured ones on average, and mostly too deep; formation energies were 0.5 eV off for Schottky and Frenkel pairs, nearly all in halides, and a like calculation of neutral oxygen vacancies was 0.8 eV off."}, "notes": ["Charges from +1 to −1 were calculated, in a supercell of 72 atoms whose images lie 9.8 Å apart. There, at one mean-value k-point, away from Γ, VASP relaxed ten defect structures with PBEsol, and then, with r²SCAN, the best at each charge that the defect held. A relaxation stops, often at its first step in the second functional, once it is predicted to gain under 4 meV more in the first or 8 meV in the second, and that gain is counted. One that runs out of steps may have up to 50 meV left. The size correction (after Kumagai and Oba) uses a static permittivity of 10.0 to 11.6 by axis.", "The remaining notes are on the crystal's structure and ground state.", "A real form can lie above another if it is made at high pressure or temperature. DFT can also misrank two forms, as r²SCAN puts rutile above anatase, and hcp Co above bcc.", "The gap of a halide in r²SCAN is typically 25 to 35% too narrow, by our tests."], "caution": "Some of these results are doubtful; see the notes after them.", "values": {"host_band_gap_eV": 10.02, "stable_charges": [1, 0, -1], "transition_levels": [{"charges": "+1/0", "above_valence_band_eV": 0.59, "below_conduction_band_eV": 9.43}, {"charges": "0/-1", "above_valence_band_eV": 1.23, "below_conduction_band_eV": 8.79}], "formation_energy_with_fermi_level_at_valence_band_top_eV": {"+1": 1.56, "0": 2.15, "-1": 3.38}, "formation_energy_with_fermi_level_in_mid_gap_eV": -1.63, "growth_for_these_energies": {"favours_the_defect": "most", "chemical_potentials_from_elements_at_0_K_eV": {"Li": -5.25, "Ca": -10.45}, "in_equilibrium_with": ["F₂ gas at 1000 K and 1 bar", "solid LiF from the Materials Project"]}, "unpaired_electrons": {"+1": 0, "0": 1, "-1": 0}, "capture_of_a_carrier": {"charge_before": 0, "captures": "electron", "zero_phonon_line_eV": 8.79, "relaxation_energy_eV": 3.07, "mean_phonon_energy_meV": 52, "huang_rhys_factor": 59.5, "classical_barrier_to_nonradiative_capture_eV": 2.67, "emission_peak_if_radiative_eV": 5.72, "emission_width_at_300_K_eV": 1.07}}, "structure": {"cell": {"a": 5.927, "b": 3.563, "c": 6.972}, "sites": [["Ca", "4c", 0.2492, 0.25, 0.111], ["F", "4c", 0.3573, 0.25, 0.426], ["F", "4c", 0.479, 0.25, 0.8355]], "relaxed_in": "r²SCAN", "starting_structure": "a calculated one from the Materials Project"}, "ground_state": {"method": "r²SCAN", "program": "our DFT code", "energy_above_hull_meV_per_atom": 35, "magnetic_order": "none"}, "notes_on_the_results": {"notes": ["Aligned by the mean electrostatic potential, HSE06's valence-band top lies 1.04 eV below r²SCAN's, and its conduction-band bottom 0.25 eV above r²SCAN's, whose gap is 8.73 eV with the supercell's settings. Unless it is said below, a deep level stays put while those edges move, so its depth changes by that edge's shift.", "At a charge of −1, it has 4 F at 1.87 to 2.06 Å, where Ca had 9 F at 2.29 to 2.73 Å (of which 5 F are now 3.05 to 3.27 Å away), and lies 0.8 Å off the site. At a charge of 0, with one unpaired electron and 94% of the atoms' spin on two F, it has 5 F at 1.89 to 2.32 Å, where Ca had 9 F at 2.29 to 2.73 Å (of which 4 F are now 2.67 to 3.21 Å away), and lies 0.7 Å off the site. At a charge of +1, it has 5 F at 1.86 to 2.09 Å, where Ca had 9 F at 2.29 to 2.73 Å (of which 4 F are now 2.77 to 3.31 Å away), and lies 0.8 Å off the site, and one F atom has moved 1.4 Å towards the defect's site, and two F have formed a bond of 1.60 Å.", "At a charge of 0 the defect can capture an electron from the conduction-band bottom, which frees 8.79 eV. The atoms then move, by 4.9 amu^½ Å in mass-weighted distance, and give 3.07 eV to phonons, so the emission peaks at 5.72 eV. Of that relaxation, 0.67 eV is the correction for the cell's size, mostly for the ions' polarisation beyond it. The motion and its forces are only those within the cell. By the forces that set off that motion, the phonons' mean energy is 52 meV, and so the Huang–Rhys factor is 59. That makes the band 0.94 eV wide at half its height in the cold, and 1.07 eV at 300 K. The two states' parabolas cross 2.7 eV up, which is the classical barrier to capture without light. Any error in HSE06's gap passes into these energies. Stiff modes rule the phonons' mean energy, so the Huang–Rhys factor is a lower bound. The electron is taken from its band's edge, though by this method it first traps itself in this crystal, by 0.62 eV, which would lower the zero-phonon line by as much. In our tests in GaN, this method's emission peaks were 0.15 to 0.9 eV too low.", "F₂ is taken as no richer than at 1000 K and 1 bar, and all else is at 0 K. With the Fermi level less than 6.64 eV below the conduction-band bottom its energy is below zero, so it would form until it had pushed the Fermi level back.", "The level (+1/0) lies inside r²SCAN's own valence band, and would leave the gap if it moved with that edge to HSE06's. By this method, the last hole at a charge of +1 is bound hardly more deeply, if at all, than one that traps itself in the perfect crystal, which gains 1.85 eV with its self-interaction avoided. So it may belong or pass to the host, and that charge may not be stable. This Li has no valence electron left to give once the defect's charge is −1, so at +1 the further holes are on the host's atoms. Only the nearest neighbours are listed, so longer bonds may be left out. HSE06 often makes so wide a gap too narrow, by a few tenths of an eV or, in the widest, by over 2 eV, so levels may lie further from one edge or both than is given, and one just inside the true gap may be missed. The edges' error also passes into the formation energies of charged states, and of those with a shallow or localised carrier.", "The remaining notes are on the crystal's structure and ground state.", "The crystal lies 35 meV per atom above another structure of this formula, a measured one (COD 2300449) in space group Fm-3m."]}, "run_times": {"this_property": ["Our DFT code, r²SCAN single point (12 atoms, 60 k-points): 6 s on 4 vCPUs (AMD EPYC).", "Our DFT code, HSE06 single point (12 atoms, 32 k-points): 14 s on 16 vCPUs (AMD EPYC).", "Our DFT code, r²SCAN single point with band energies (12 atoms, 160 k-points, bands at 4 k-points): 9 s on 4 vCPUs (AMD EPYC).", "Our DFT code, r²SCAN DFPT Γ-point phonons, permittivity and Born charges with their ground state (12 atoms, 60 k-points, further k-points of its own for the field's response): 15 s on 16 vCPUs (AMD EPYC).", "pydefect, finite-size charge corrections, 11 runs: 2 s each on 4 vCPUs (AMD EPYC), summing to 22 s.", "Its runs, timed or not, include those on the perfect crystal, and any on an element, but not those behind its hull of competing phases."]}}